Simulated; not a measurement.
{"formula": "SrAl2Se4", "space_group": "Cccm", "property": "point defect", "of": {"defect": "La on Sr's site"}, "method": {"name": "HSE06 supercell at one k-point, with the atoms held where r²SCAN+rVV10 left them after a search in PBEsol, and corrected for its size", "program": "VASP 6.6.1, with our DFT code for the band gap and the permittivities, and pydefect 0.10.1 for the correction"}, "notes": ["Charges from +1 to −3 were calculated, in a supercell of 56 atoms whose images lie 12.4 Å apart. There, at one mean-value k-point, away from Γ, VASP relaxed 20 defect structures with PBEsol, and then, with r²SCAN+rVV10, the best at each charge that the defect held. A relaxation stops, often at its first step in the second functional, once it is predicted to gain under 4 meV more in the first or 8 meV in the second, and that gain is counted. One that runs out of steps may have up to 50 meV left. The size correction (after Kumagai and Oba) uses a static permittivity of 7.9 to 9.6 by axis.", "VASP then ran HSE06 on four of the defect's structures and on the perfect cell, with the atoms held. Those are the states that were stable in r²SCAN or might become so, with any other spin that lay lowest in PBEsol but that neither of the two could hold, and the hybrid hasn't tested any other charge. The valence-band top is the perfect cell's highest level, moved by r²SCAN's step from its k-point to the true top, and the gap of 4.1 eV is HSE06's by our DFT code.", "This La has its usual valence at a charge of +1, so at −2 the last electrons may be trapped on the host's atoms beside it. Only the nearest neighbours are listed, so longer bonds may be left out.", "The remaining notes are on the crystal's structure and ground state.", "The gap in r²SCAN+rVV10 is typically 20 to 30% too narrow, by our tests."], "caution": "Some of these results are doubtful; see the notes after them.", "structure": {"cell": {"a": 6.204, "b": 10.927, "c": 10.959}, "sites": [["Sr", "4a", 0, 0, 0.25], ["Al", "8l", 0.001, 0.2591, 0], ["Se", "8k", 0.25, 0.25, 0.1672], ["Se", "8l", 0.2365, 0.9167, 0]], "relaxed_in": "r²SCAN+rVV10", "starting_structure": "a calculated one from the Materials Project"}, "values": {"host_band_gap_eV": 4.1, "stable_charges": null, "transition_levels": [{"charges": "+1/0", "above_valence_band_eV": null, "below_conduction_band_eV": null}, {"charges": "0/-2", "above_valence_band_eV": null, "below_conduction_band_eV": null}]}, "ground_state": {"method": "r²SCAN+rVV10", "program": "our DFT code", "energy_above_hull_meV_per_atom": 0, "magnetic_order": "none"}, "notes_on_the_results": {"notes": ["The study in r²SCAN has these doubts. At a charge of 0 the electron settles on La, whose empty 4f levels r²SCAN puts too low, so that charge's energy and levels aren't settled. At a charge of −2 the electron settles on La, whose empty 4f levels r²SCAN puts too low, so that charge's energy and levels aren't settled. Whether a charge more negative than 0 is stable isn't known, since that turns on an energy that this method can't give. The hybrid ran only on its structures, so a level beside a charge of 0 and −2 isn't settled here either.", "As the Fermi level rises through the gap, the defect's charge seems to go from +1 to 0, then −2. (+1/0) isn't settled, and came out 3.24 eV above the valence-band top and 0.85 eV below the conduction-band bottom. (0/−2) isn't settled, and came out 3.93 eV above the valence-band top and 0.16 eV below the conduction-band bottom. It takes more than one electron at once (negative U), and there the charge −1 lies 0.27 eV higher.", "Counting from the valence-band top, the study from r²SCAN+rVV10's energies, in the same gap, has (+1/0) at 3.20 eV; (0/−2) at 3.96 eV. Not all of that study's levels are settled.", "At a charge of +1, it has 8 Se at 3.16 to 3.19 Å and 4 Al at 3.92 Å, where Sr had 8 Se at 3.24 to 3.27 Å and 4 Al at 3.94 Å. At a charge of 0, with one unpaired electron and 80% of the atoms' spin on one La, it has 8 Se at 3.20 to 3.26 Å and 4 Al at 3.94 Å, where Sr had 8 Se at 3.24 to 3.27 Å and 4 Al at 3.94 Å. At a charge of −2, with one unpaired electron and 65% of the atoms' spin on one La, it has 3 Al at 2.88 to 4.06 Å and 5 Se at 3.09 to 3.31 Å, where Sr had 8 Se at 3.24 to 3.27 Å and 4 Al at 3.94 Å (of which 1 Al is now 4.45 Å away and 3 Se are now 3.52 to 3.73 Å away), and lies 0.6 Å off the site, and one Se atom has moved 0.8 Å off its site.", "Where La has a partly filled d or f shell, its levels are less sure, since its structures and spins come from semilocal functionals, and a hybrid too can misplace such a shell. That near the conduction-band bottom, and at so high a charge, (0/−2) may not lie in the gap at all, given the error of the correction for the cell's size.", "HSE06 often makes so wide a gap too narrow, by a few tenths of an eV or, in the widest, by over 2 eV, so levels may lie further from one edge or both than is given, and one just inside the true gap may be missed."], "on_the_method": {"known_error": "Twenty donors' levels were 0.13 eV from measured ones on average, but the eight deeper than 0.1 eV were 0.3 off and the worst 1.2."}}, "run_times": {"this_property": ["Our DFT code, r²SCAN single point, 2 runs (14 atoms): 10 s (32 k-points) and 17 s (108 k-points) on 4 vCPUs (AMD EPYC).", "Our DFT code, r²SCAN single point with band energies (14 atoms, 32 k-points, bands at 57 k-points): 11 s on 16 vCPUs (AMD EPYC).", "Our DFT code, r²SCAN single point with band energies (14 atoms, 32 k-points, bands at 26 k-points): 15 s on 4 vCPUs (AMD EPYC).", "Our DFT code, HSE06 single point with band energies (14 atoms, 18 k-points, bands at 5 k-points): 47 s on 16 vCPUs (AMD EPYC).", "Our DFT code, r²SCAN single point with band energies (14 atoms, 75 k-points, bands at 4 k-points): 9 s on 4 vCPUs (AMD EPYC).", "Our DFT code, r²SCAN DFPT Γ-point phonons, permittivity and Born charges with their ground state (14 atoms, 32 k-points, further k-points of its own for the field's response): 22 s on 16 vCPUs (AMD EPYC).", "pydefect, finite-size charge corrections, 26 runs: 2 to 3 s each on 4 vCPUs (AMD EPYC), summing to 58 s.", "Its runs, timed or not, include those on the perfect crystal, and the semilocal search for the defect's structures."]}}